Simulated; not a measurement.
{"formula": "Ni2TiIn", "space_group": "Fm-3m", "property": "magnetic order and moments", "units": {"net spin moment": "μB per formula unit", "spin moment of Ni": "μB", "spin moment of Ti": "μB"}, "notes": ["An atom's calculated moment is the spin within a sphere whose radius is about 0.4 of its shortest bond. That isn't what is measured: in an ionic crystal it leaves out part of the ion's spin, a tenth in one test. So no difference from a measured moment is worked out.", "A ground state's magnetic order is among collinear orders.", "A ground state's net spin moment is of the spins alone.", "A ground state's spin moment of Ni is of the spin within an atomic sphere.", "A ground state's spin moment of Ti is of the spin within an atomic sphere.", "A hybrid's magnetic order is among a few collinear orders from r²SCAN's search.", "The starting structure is a calculated one from the Materials Project, with 4 atoms in the primitive cell.", "Each ground state has the lowest of a few collinear magnetic orders, which needn't be the real crystal's.", "A method without structure_from relaxed the crystal itself. Its time sums all of its runs on this crystal, with any search of magnetic orders. A method with structure_from starts from that ground state, whose runs its time leaves out, and so does one with relaxed_again_from, which then relaxes the crystal by its own method. Runs on elements and free atoms, which many crystals share, are mostly left out too. Machines differ, so like runs' times can differ severalfold. K-points are counted before symmetry."], "calculated": {"the local density approximation": [{"method": "LDA", "program": "our DFT code", "values": {"magnetic order": "none", "net spin moment": 0.0, "spin moment of Ni": 0.0, "spin moment of Ti": 0.0}, "vCPU_hours": 0.13, "longest_run": "Our DFT code, LDA single point (8 atoms, 432 k-points, spin-polarised, light settings): 12 s on 4 vCPUs (AMD EPYC)"}], "GGAs": [{"method": "AM05", "program": "VASP 6.6.1", "values": {"magnetic order": "none", "net spin moment": 0.0, "spin moment of Ni": 0.0, "spin moment of Ti": 0.0}}, {"method": "BLYP", "program": "our DFT code", "values": {"magnetic order": "none", "net spin moment": 0.0, "spin moment of Ni": 0.0, "spin moment of Ti": 0.0}, "vCPU_hours": 0.093, "longest_run": "Our DFT code, BLYP relaxation (4 atoms, 15×15×15 k-mesh, 5 steps): 10 s on 4 vCPUs (AMD EPYC)"}, {"method": "PBE", "program": "VASP 6.6.1", "values": {"magnetic order": "none", "net spin moment": 0.0, "spin moment of Ni": 0.0, "spin moment of Ti": 0.0}}, {"method": "PBE", "program": "our DFT code", "values": {"magnetic order": "none", "net spin moment": 0.0, "spin moment of Ni": 0.0, "spin moment of Ti": 0.0}, "vCPU_hours": 0.12, "longest_run": "Our DFT code, PBE relaxation (4 atoms, 15×15×15 k-mesh, 4 steps): 12 s on 4 vCPUs (AMD EPYC)"}, {"method": "PBEsol", "program": "our DFT code", "values": {"magnetic order": "none", "net spin moment": 0.0, "spin moment of Ni": 0.0, "spin moment of Ti": 0.0}, "vCPU_hours": 0.13, "longest_run": "Our DFT code, PBEsol single point (4 atoms, 8×8×8 k-mesh, spin-polarised, light settings): 11 s on 4 vCPUs (AMD EPYC)"}, {"method": "PBEsol", "program": "VASP 6.6.1", "values": {"magnetic order": "none", "net spin moment": 0.0, "spin moment of Ni": 0.0, "spin moment of Ti": 0.0}}, {"method": "revPBE", "program": "our DFT code", "values": {"magnetic order": "none", "net spin moment": 0.0, "spin moment of Ni": 0.0, "spin moment of Ti": 0.0}, "vCPU_hours": 0.093, "longest_run": "Our DFT code, revPBE relaxation (4 atoms, 15×15×15 k-mesh, 4 steps): 11 s on 4 vCPUs (AMD EPYC)"}, {"method": "RPBE", "program": "our DFT code", "values": {"magnetic order": "none", "net spin moment": 0.0, "spin moment of Ni": 0.0, "spin moment of Ti": 0.0}, "vCPU_hours": 0.084, "longest_run": "Our DFT code, RPBE single point (8 atoms, 256 k-points, spin-polarised, light settings): 7 s on 4 vCPUs (AMD EPYC)"}], "GGAs with dispersion forces": [{"method": "BEEF-vdW", "program": "VASP 6.6.1", "values": {"magnetic order": "none", "net spin moment": 0.0, "spin moment of Ni": 0.0, "spin moment of Ti": 0.0}}, {"method": "optB86b-vdW", "program": "VASP 6.6.1", "values": {"magnetic order": "none", "net spin moment": 0.0, "spin moment of Ni": 0.0, "spin moment of Ti": 0.0}}, {"method": "optB88-vdW", "program": "VASP 6.6.1", "values": {"magnetic order": "none", "net spin moment": 0.0, "spin moment of Ni": 0.0, "spin moment of Ti": 0.0}}, {"method": "PBE+D3", "program": "our DFT code", "values": {"magnetic order": "none", "net spin moment": 0.0, "spin moment of Ni": 0.0, "spin moment of Ti": 0.0}, "vCPU_hours": 0.13, "longest_run": "Our DFT code, PBE+D3 relaxation (4 atoms, 16×16×16 k-mesh, 3 steps): 12 s on 4 vCPUs (AMD EPYC)"}, {"method": "rev-vdW-DF2", "program": "VASP 6.6.1", "values": {"magnetic order": "none", "net spin moment": 0.0, "spin moment of Ni": 0.0, "spin moment of Ti": 0.0}}, {"method": "revPBE+D3", "program": "our DFT code", "values": {"magnetic order": "none", "net spin moment": 0.0, "spin moment of Ni": 0.0, "spin moment of Ti": 0.0}, "vCPU_hours": 0.11, "longest_run": "Our DFT code, revPBE+D3 relaxation (4 atoms, 16×16×16 k-mesh, 3 steps): 7 s on 4 vCPUs (AMD EPYC)"}, {"method": "rVV10", "program": "VASP 6.6.1", "values": {"magnetic order": "none", "net spin moment": 0.0, "spin moment of Ni": 0.0, "spin moment of Ti": 0.0}}, {"method": "vdW-DF-cx", "program": "VASP 6.6.1", "values": {"magnetic order": "none", "net spin moment": 0.0, "spin moment of Ni": 0.0, "spin moment of Ti": 0.0}}, {"method": "vdW-DF2", "program": "VASP 6.6.1", "values": {"magnetic order": "none", "net spin moment": 0.0, "spin moment of Ni": 0.0, "spin moment of Ti": 0.0}}, {"method": "vdW-DF3-opt2", "program": "VASP 6.6.1", "values": {"magnetic order": "none", "net spin moment": 0.0, "spin moment of Ni": 0.0, "spin moment of Ti": 0.0}}], "meta-GGAs": [{"method": "LAK", "program": "VASP 6.6.1", "qualified_as": {"net spin moment": "in its own antiferromagnetic order"}, "values": {"magnetic order": "antiferromagnetic", "net spin moment": 0.0, "spin moment of Ni": 0.53, "spin moment of Ti": 0.05}}, {"method": "MS2", "program": "VASP 6.6.1", "qualified_as": {"magnetic order": "undecided"}, "notes": ["In our tests on magnetic metals, MS2's runs in VASP on one structure settled in states up to 0.17 eV per atom apart."], "values": {"magnetic order": "ferromagnetic", "net spin moment": 0.12, "spin moment of Ni": 0.04, "spin moment of Ti": 0.04}}, {"method": "revTPSS", "program": "VASP 6.6.1", "values": {"magnetic order": "none", "net spin moment": 0.0, "spin moment of Ni": 0.0, "spin moment of Ti": 0.0}}, {"method": "r²SCAN", "program": "our DFT code", "values": {"magnetic order": "none", "net spin moment": 0.0, "spin moment of Ni": 0.0, "spin moment of Ti": 0.0}, "vCPU_hours": 0.18, "longest_run": "Our DFT code, r²SCAN single point (8 atoms, 256 k-points, spin-polarised, light settings): 17 s on 4 vCPUs (Intel Xeon Platinum 8488C)"}, {"method": "r²SCAN", "program": "VASP 6.6.1", "values": {"magnetic order": "none", "net spin moment": 0.0, "spin moment of Ni": 0.0, "spin moment of Ti": 0.0}}, {"method": "r²SCAN", "program": "ABINIT 10.8.3", "values": {"magnetic order": "none", "net spin moment": 0.0, "spin moment of Ni": 0.0, "spin moment of Ti": 0.0}}, {"method": "r²SCAN+D3", "program": "our DFT code", "values": {"magnetic order": "none", "net spin moment": 0.0, "spin moment of Ni": 0.0, "spin moment of Ti": 0.0}, "vCPU_hours": 0.17, "longest_run": "Our DFT code, r²SCAN+D3 single point (8 atoms, 256 k-points, spin-polarised, light settings): 20 s on 4 vCPUs (AMD EPYC)"}, {"method": "r²SCAN+D4", "program": "our DFT code", "values": {"magnetic order": "none", "net spin moment": 0.0, "spin moment of Ni": 0.0, "spin moment of Ti": 0.0}, "vCPU_hours": 0.16, "longest_run": "Our DFT code, r²SCAN+D4 single point (8 atoms, 256 k-points, spin-polarised, light settings): 16 s on 4 vCPUs (Intel Xeon)"}, {"method": "r²SCAN+rVV10", "program": "our DFT code", "values": {"magnetic order": "none", "net spin moment": 0.0, "spin moment of Ni": 0.0, "spin moment of Ti": 0.0}, "vCPU_hours": 0.15, "longest_run": "Our DFT code, r²SCAN+rVV10 single point (8 atoms, 256 k-points, spin-polarised, light settings): 10 s on 4 vCPUs (AMD EPYC)"}], "hybrid functionals": [{"method": "B3LYP", "program": "our DFT code", "qualified_as": {"magnetic order": "its energy against the other sort of order wasn't established"}, "values": {"magnetic order": "ferromagnetic", "net spin moment": 0.68, "spin moment of Ni": 0.14, "spin moment of Ti": 0.31}, "vCPU_hours": 3.3, "longest_run": "Our DFT code, B3LYP relaxation (4 atoms, 7×7×7 k-mesh, spin-polarised, 4 steps): 5.9 min on 16 vCPUs (AMD EPYC)"}, {"method": "HSE06", "program": "our DFT code", "qualified_as": {"magnetic order": "its energy against the other sort of order wasn't established"}, "values": {"magnetic order": "ferromagnetic", "net spin moment": 0.73, "spin moment of Ni": 0.18, "spin moment of Ti": 0.29}, "vCPU_hours": 1.5, "longest_run": "Our DFT code, HSE06 relaxation (4 atoms, 7×7×7 k-mesh, spin-polarised, 3 steps): 1.9 min on 16 vCPUs (AMD EPYC)"}, {"method": "HSE06+D3", "program": "our DFT code", "qualified_as": {"magnetic order": "its energy against the other sort of order wasn't established"}, "values": {"magnetic order": "ferromagnetic", "net spin moment": 0.67, "spin moment of Ni": 0.19, "spin moment of Ti": 0.23}, "vCPU_hours": 3.4, "longest_run": "Our DFT code, HSE06+D3 relaxation (4 atoms, 432 k-points, spin-polarised, 6 steps): 6.1 min on 16 vCPUs (Intel Xeon)"}, {"method": "HSEsol", "program": "our DFT code", "values": {"magnetic order": "none", "net spin moment": 0.0, "spin moment of Ni": 0.0, "spin moment of Ti": 0.0}, "vCPU_hours": 1.4, "longest_run": "Our DFT code, HSEsol single point (4 atoms, 7×7×7 k-mesh, spin-polarised): 93 s on 16 vCPUs (Intel Xeon)"}, {"method": "PBE0", "program": "our DFT code", "qualified_as": {"magnetic order": "its energy against the other sort of order wasn't established"}, "values": {"magnetic order": "ferromagnetic", "net spin moment": 1.03, "spin moment of Ni": 0.27, "spin moment of Ti": 0.38}, "vCPU_hours": 3.1, "longest_run": "Our DFT code, PBE0 single point (4 atoms, 7×7×7 k-mesh, spin-polarised): 3.1 min on 16 vCPUs (Intel Xeon)"}, {"method": "r²SCAN0", "program": "our DFT code", "qualified_as": {"magnetic order": "its energy against the other sort of order wasn't established"}, "values": {"magnetic order": "ferromagnetic", "net spin moment": 1.03, "spin moment of Ni": 0.28, "spin moment of Ti": 0.39}, "vCPU_hours": 4.1, "longest_run": "Our DFT code, r²SCAN0 relaxation (4 atoms, 7×7×7 k-mesh, spin-polarised, 4 steps): 4.7 min on 16 vCPUs (Intel Xeon)"}, {"method": "r²SCANh", "program": "our DFT code", "values": {"magnetic order": "none", "net spin moment": 0.0, "spin moment of Ni": 0.0, "spin moment of Ti": 0.0}, "vCPU_hours": 1.0, "longest_run": "Our DFT code, r²SCANh single point (4 atoms, 7×7×7 k-mesh, spin-polarised): 72 s on 16 vCPUs (AMD EPYC)"}]}, "without_a_value": [{"methods": ["PBE+U in our DFT code"], "why": "Our set-up doesn't run it: PBE+U's Hubbard U and elements' energies were fitted to oxides, and don't hold in an alloy."}, {"methods": ["SCAN in VASP"], "why": "Our set-up doesn't run it."}, {"methods": ["r²SCAN-L in VASP"], "why": "Our set-up doesn't run it."}, {"methods": ["OFR2 in VASP"], "why": "Our set-up doesn't run it."}]}